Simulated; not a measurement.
{"formula": "Ba2Mg15Ag2", "space_group": "R-3m", "property": "Bader charges", "method": {"name": "r²SCAN, with Bader's analysis of the density", "program": "our DFT code", "known_error": "In our tests on over 100 crystals, our DFT code's and VASP's mean charges of an element differed by 0.01 e in the median, and by about 0.3 e at most, in perchlorates, where our DFT code's match a calculation with all the electrons."}, "notes": ["A Bader charge is not an oxidation state: in a salt it's usually smaller, and in an alloy it also counts how the atoms share the space.", "Our own script averages the atoms' charges, and gives any maximum of the density on a bond between two like atoms of a non-metal or metalloid to those atoms.", "Electrons between the atoms, as in an electride, count as an atom's unless the density has a maximum there."], "caution": "Some of these results are doubtful; see the notes after them.", "structure": {"cell": {"a": 10.488, "c": 15.335}, "sites": [["Ba", "6c", 0, 0, 0.3372], ["Mg", "9d", 0.5, 0, 0.5], ["Mg", "18f", 0.2857, 0, 0], ["Mg", "18h", 0.1632, 0.8368, 0.1793], ["Ag", "6c", 0, 0, 0.0966]], "relaxed_in": "r²SCAN", "starting_structure": "a calculated one from the Alexandria database"}, "values": {"mean_charges_e": {"Ba": 1.07, "Mg": null, "Ag": -1.48}, "mean_basin_volumes_Å3": {"Ba": 31.8, "Mg": 21.4, "Ag": 36.2}, "electrons_outside_the_atoms_per_formula_unit": null}, "ground_state": {"method": "r²SCAN", "program": "our DFT code", "energy_above_hull_meV_per_atom": 63, "magnetic_order": "none"}, "notes_on_the_results": {"notes": ["The density has maxima away from the nuclei, whose 2.92 electrons per formula unit belong to no atom.", "Some are so faint that a small change of the density could remove them. Mg has +0.25 e with them and about +0.05 without, so its charge is not settled.", "The basins leave out 6% of the cell, where the density is under 0.001 electrons per bohr³ or belongs to no atom."]}, "run_times": {"this_property": ["Our DFT code, r²SCAN single point with Bader charges (19 atoms, 200 k-points): 89 s on 16 vCPUs (Intel Xeon)."]}}